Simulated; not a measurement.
{"formula": "NbPt2", "space_group": "Immm", "property": "electron–phonon coupling and superconductivity", "method": {"name": "Harmonic phonons and their coupling to the electrons by linear response in r²SCAN, without spin–orbit coupling, and then the isotropic Eliashberg equations, with an assumed μ* of 0.13, the conventional value (arXiv:cond-mat/9604124), which we take at the phonons' root mean square energy", "program": "dft", "known_error": "In our tests on 39 superconductors it gave 0.3 to 5.5 times the measured transition temperature, and typically 1.3 times, on 20 its λ was typically 1.5 times the value inferred from experiment, and a few metals that hardly superconduct, or don't, got transitions of up to 12 K."}, "notes": ["The mesh of phonons stands for a supercell 11 Å wide. The electrons' smearing of 0.4 eV, with which the phonons were calculated, can hide a weak charge-density wave. For the sums over the Fermi surface, the phonons and their coupling were interpolated onto a much denser mesh.", "Spin–orbit coupling is left out, which may matter with Pt.", "Our own script gets the gap at 0 K, which is Δ and not 2Δ, from the isotropic transition by Mitrović's fit, the coherence length from that gap, and the penetration depth from λ and the plasma energy, as means over directions for a crystal without defects."], "caution": "Some of these results are doubtful; see the notes after them.", "values": {"electron_phonon_coupling_lambda": 0.43, "lambda_by_the_element_that_moves": {"Nb": 0.15, "Pt": 0.28}, "three_lowest_branches_share_of_lambda_percent": 37, "most_strongly_coupled_share_of_the_zone_that_gives_half_of_lambda_percent": 36, "superconducting_temperature_K": 0.47, "superconducting_temperature_at_other_mu_star_K": {"0.10": 1.0, "0.16": 0.18}, "superconducting_temperature_anisotropic_K": 0.66, "superconducting_temperature_by_mcmillans_formula_K": 0.53, "superconducting_temperature_by_allen_and_dynes_formula_K": 0.54, "superconducting_gap_meV": 0.071, "london_penetration_depth_nm": 37, "coherence_length_nm": 1400, "sommerfeld_coefficient_with_phonon_enhancement_mJ_per_K2_per_mol_of_formula_units": 5.3, "states_of_both_spins_at_fermi_level_per_eV_per_atom": 0.53, "plasma_energy_eV": 6.4, "root_mean_square_fermi_speed_1e6_m_per_s": 0.68, "coupling_weighted_logarithmic_mean_phonon_energy_meV": 16, "coupling_weighted_root_mean_square_phonon_energy_meV": 18, "lambda_times_mean_square_phonon_energy_meV2": 130, "phonon_energy_below_which_half_of_lambda_lies_meV": 16, "highest_phonon_energy_meV": 33}, "structure": {"cell": {"a": 2.808, "b": 3.969, "c": 8.519}, "sites": [["Nb", "2a", 0, 0, 0], ["Pt", "4i", 0, 0, 0.3356]], "relaxed_in": "r²SCAN", "starting_structure": "a measured one from the Crystallography Open Database"}, "ground_state": {"method": "r²SCAN", "program": "dft", "energy_above_hull_meV_per_atom": 0, "magnetic_order": "none"}, "notes_on_the_results": {"notes": ["The anisotropic transition temperature is from equations that let the gap vary over the Fermi surface, and follow the density of states away from the Fermi level. At a quarter of that temperature, the middle 90% of the states at the Fermi level have gaps of 0.050 to 0.134 meV, a spread of 94% of their mean. With a transition under 1 K, that spread is unsure, and isn't among the values.", "With an eighth of the points on the mesh for the Fermi surface, λ comes out within 1%, and the transition within 0.1 K. The full mesh's density of states is within 3% of the converged one. The phonons' own mesh wasn't refined. At q = (0, 0.5, 0.5) and q = (0.5, 0, 0.5) in the reciprocal axes of the cell that is given, where a distortion would double the primitive cell, the phonons are merely interpolated, so an instability there could be missed.", "The remaining notes are on the crystal's structure and ground state.", "Learned potentials relaxed some other structures of this formula and put them higher, and DFT didn't calculate them, so one may still be lower."]}, "run_times": {"this_property": ["r²SCAN single point (3 atoms, 200 k-points): 5 s on 4 vCPUs (AMD EPYC).", "r²SCAN relaxation (3 atoms, 960 k-points, 5 steps): 14 s on 4 vCPUs (AMD EPYC).", "r²SCAN relaxation (3 atoms, 4,608 k-points, 4 steps): 16 s on 16 vCPUs (AMD EPYC).", "r²SCAN DFPT electron–phonon coupling with its ground state, Boltzmann resistivity and Eliashberg equations (3 atoms, 864 k-points, 32-point q-mesh, 16,384-point fine k- and q-mesh): 25 min on 60 vCPUs (Intel Xeon).", "Together these used 25 vCPU-hours."]}}